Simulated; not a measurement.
{"formula": "ScMg3Ag2", "space_group": "Pmc2_1", "property": "Bader charges", "method": {"name": "r²SCAN, with Bader's analysis of the density", "program": "our DFT code", "known_error": "In our tests on over 100 crystals, our DFT code's and VASP's mean charges of an element differed by 0.01 e in the median, and by about 0.3 e at most, in perchlorates, where our DFT code's match a calculation with all the electrons."}, "notes": ["Sites are numbered by element in the order of the structure's list, and are given only where an element's atoms differ by 0.05 e or more.", "A Bader charge is not an oxidation state: in a salt it's usually smaller, and in an alloy it also counts how the atoms share the space.", "Our own script averages the atoms' charges, and gives any maximum of the density on a bond between two like atoms of a non-metal or metalloid to those atoms.", "Electrons between the atoms, as in an electride, count as an atom's unless the density has a maximum there."], "values": {"mean_charges_e": {"Sc": 1.39, "Mg": 1.41, "Ag": -2.81}, "charges_of_unlike_sites_e": {"Ag1": -2.9, "Ag2": -2.73}, "mean_basin_volumes_Å3": {"Sc": 13.7, "Mg": 7.9, "Ag": 41.9}}, "structure": {"cell": {"a": 4.574, "b": 8.532, "c": 6.216}, "sites": [["Sc", "2a", 0, 0.0496, 0], ["Mg", "2a", 0, 0.3096, 0.3716], ["Mg", "2b", 0.5, 0.1985, 0.7002], ["Mg", "2b", 0.5, 0.4402, 0.0804], ["Ag", "2a", 0, 0.3694, 0.8126], ["Ag", "2b", 0.5, 0.1229, 0.267]], "relaxed_in": "r²SCAN", "starting_structure": "a calculated one from the Alexandria database"}, "ground_state": {"method": "r²SCAN", "program": "our DFT code", "energy_above_hull_meV_per_atom": 24, "magnetic_order": "none"}, "run_times": {"this_property": ["Our DFT code, r²SCAN single point with Bader charges (12 atoms, 378 k-points): 18 s on 16 vCPUs (AMD EPYC)."]}}